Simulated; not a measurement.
{"formula": "Sr3Pt7B2", "space_group": "R-3m", "property": "orbital make-up of the electronic states", "method": {"name": "r²SCAN, with Löwdin's projections of the states", "program": "our DFT code", "known_error": "In our tests on 61 crystals, our DFT code and VASP agreed within 0.05 eV on a centre and 1 point on a share nine times in ten, but another choice of orbitals often changes a share by 10 to 60% of itself, and typically moves a centre by 0.1 eV, or by 0.3 for an early metal's d and 0.7 for a metal's p."}, "notes": ["Our DFT code projects the states on free atoms' orbitals, made orthogonal by Löwdin's method, and our own script averages over energy, so counts and shares are approximate.", "A shell's centre is the mean energy of the middle 80% of its filled states, over all its element's atoms, and its marks are the means around their 10% and 90% points. Its count includes its share of the bonds, so a formally empty shell has one too.", "Energies are from the Fermi level, and states are counted down to −12 eV, or −17 for B 2p. A shell may have gaps between its marks, so its centre is a mean and needn't be a level. Weight in a distant band can pull a mark far out, and the centre too.", "Densities of states are of both spins, and are converged to about 5%, except beside narrow peaks and in dips. Those at the Fermi level are averaged over about 0.1 eV, so beside a steep edge they take in its tail.", "The rest of the states lies in shells that aren't named, such as most elements' outer s, or in no orbital, as between the atoms. Most metals' empty p shells aren't projected on, so their neighbours' counts and shares take in part of that weight.", "The empty d shell of Sr is projected on for the shares, and not for the counts.", "The d shell of Sr is wide enough to take in part of the neighbours' states, so its weight at the Fermi level can be too high.", "These states are calculated without spin–orbit coupling, which would split Pt 5d."], "structure": {"cell": {"a": 5.595, "c": 23.135}, "sites": [["Sr", "3a", 0, 0, 0], ["Sr", "6c", 0, 0, 0.1441], ["Pt", "3b", 0, 0, 0.5], ["Pt", "18h", 0.1647, 0.8353, 0.3979], ["B", "6c", 0, 0, 0.3304]], "relaxed_in": "r²SCAN", "starting_structure": "a calculated one, made by putting other elements into a structure from the Materials Project or the Crystallography Open Database and relaxing it with the learned potential PET-OMat"}, "values": {"filled_shells": {"Pt 5d": {"electrons_per_atom": 9.1, "centre_eV": -3.56, "lower_mark_eV": -6.0, "upper_mark_eV": -1.6}, "B 2p": {"electrons_per_atom": 2.6, "centre_eV": -5.25, "lower_mark_eV": -7.5, "upper_mark_eV": -1.1}}, "states_at_the_fermi_level_per_eV_per_atom": 0.18, "mean_states_per_eV_per_atom_in_ranges_from_the_fermi_level": {"−1.5 to 0 eV": 0.43, "−0.3 to 0 eV": 0.17, "0 to 0.3 eV": 0.21, "0 to 1.5 eV": 0.33}, "shares_at_the_fermi_level_percent": {"Pt 5d": 36, "Sr 4d": 22, "B 2p": 17, "the rest": 26}, "states_at_the_fermi_level_per_eV_per_atom_of_its_element": {"Sr 4d": 0.15, "Pt 5d": 0.11, "B 2p": 0.18}}, "ground_state": {"method": "r²SCAN", "program": "our DFT code", "energy_above_hull_meV_per_atom": 0, "magnetic_order": "none"}, "notes_on_the_results": {"notes": ["Within 1.5 eV of the Fermi level the density of states, per eV and atom and averaged over about 0.1 eV, is highest (0.66) at −1.40 eV. Within 1.5 eV of the Fermi level it is lowest (0.16) at −0.10 eV."]}, "run_times": {"this_property": ["Our DFT code, r²SCAN single point with density of states, 2 runs (12 atoms, 8×8×8 k-mesh, 14×14×14 k-mesh for the density of states): 31 s each on 16 vCPUs (AMD EPYC).", "Of these, the runs added for the analysis of the shells (methods run: r²SCAN) used 8.3 vCPU-minutes.", "Of these, the runs added for the analysis of the Fermi level (methods run: r²SCAN) used 8.3 vCPU-minutes.", "A calculation may also rest on runs that weren't added for it."]}}